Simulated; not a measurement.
{"formula": "Ca3GeO", "space_group": "Pm-3m", "property": "point defect", "of": {"defect": "Ge vacancy"}, "method": {"name": "HSE06 supercell at one k-point, with the atoms held where r²SCAN left them after a search in PBEsol, and corrected for its size", "program": "VASP 6.6.1, with our DFT code for the band gap and the permittivities, and pydefect 0.10.1 for the correction", "known_error": "Seven anion vacancies' levels were 0.5 eV from measured ones on average."}, "notes": ["VASP then ran HSE06 on one of the defect's structures and on the perfect cell, with the atoms held. Those are the states that were stable in r²SCAN or might become so, and the hybrid hasn't tested any other charge. The valence-band top is the perfect cell's highest level, moved by r²SCAN's step from its k-point to the true top, and the gap of 0.5 eV is HSE06's by our DFT code.", "A shallow level's depth isn't the hybrid's own, since the model takes its mass and permittivity from the study in r²SCAN.", "The remaining notes are on the crystal's structure and ground state.", "A measured crystal that otherwise matches it is reported with a distortion to a lower symmetry, which the calculated one lacks."], "caution": "Some of these results are doubtful; see the notes after them.", "structure": {"cell": {"a": 4.705}, "sites": [["Ca", "3c", 0, 0.5, 0.5], ["Ge", "1a", 0, 0, 0], ["O", "1b", 0.5, 0.5, 0.5]], "relaxed_in": "r²SCAN", "starting_structure": "a calculated one from the Materials Project"}, "values": {"host_band_gap_eV": 0.49, "stable_charges": [2, 1, 0], "further_charges_may_be_stable": true, "transition_levels": [{"charges": "+2/+1", "above_valence_band_eV": 0.49, "below_conduction_band_eV": 0.0, "kind": "shallow donor"}, {"charges": "+1/0", "above_valence_band_eV": 0.49, "below_conduction_band_eV": 0.0, "kind": "shallow donor"}]}, "ground_state": {"method": "r²SCAN", "program": "our DFT code", "energy_above_hull_meV_per_atom": 0, "magnetic_order": "none"}, "notes_on_the_results": {"notes": ["Charges from +4 to +2 were calculated, in a supercell of 50 atoms whose images lie 10.5 Å apart. There, at one mean-value k-point, away from Γ, VASP relaxed five defect structures with PBEsol, and then, with r²SCAN, the best at each charge that the defect held. A relaxation stops, often at its first step in the second functional, once it is predicted to gain under 4 meV more in the first or 8 meV in the second, and that gain is counted. One that runs out of steps may have up to 50 meV left. The size correction (after Kumagai and Oba) uses a static permittivity of 31, from our DFT code's perturbation theory with r²SCAN. That functional gives this crystal a direct gap of only 0.24 eV, so the permittivity is a rough one, from a coarse k-mesh that avoids the points of high symmetry.", "As the Fermi level rises through the gap, the defect's charge goes from +2 to +1, then 0. (+2/+1) is shallow: no supercell had that charge, and a hydrogen-like model with a calculated band mass of 0.17 free-electron masses binds it by under 0.01 eV. (+1/0) is shallow: no supercell had that charge, and a hydrogen-like model with a calculated band mass of 0.17 free-electron masses binds it by under 0.01 eV. No negative state was found to be stable in the gap.", "Counting from the valence-band top, the study from r²SCAN's energies, in the same gap, has (+2/+1) shallow, under 0.01 eV from the conduction-band bottom by a hydrogen-like model; (+1/0) shallow, under 0.01 eV from the conduction-band bottom by a hydrogen-like model.", "At a charge of +2, its 12 nearest Ca (at first 3.33 Å away) move about 0.1 Å outwards.", "No run was made at a charge of +1 and 0, so a deeper state there isn't ruled out. No run was made at a negative charge, since the search stops where PBEsol shows no level of the defect's own for more electrons, so such a state isn't ruled out.", "Another form of this crystal is 2 meV per atom lower, so this one may be unstable to a distortion that this supercell can't hold.", "The remaining notes are on the crystal's structure and ground state.", "In r²SCAN, a gap as narrow as this crystal's is often half the real one, or less."]}, "run_times": {"this_property": ["Our DFT code, r²SCAN single point (5 atoms, 5×5×5 k-mesh): 4 s on 4 vCPUs (AMD EPYC).", "Our DFT code, HSE06 single point (5 atoms, 128 k-points): 9 s on 16 vCPUs (AMD EPYC).", "Our DFT code, HSE06 single point with band energies (5 atoms, 128 k-points, bands at 2 k-points): 20 s on 16 vCPUs (AMD EPYC).", "Our DFT code, r²SCAN single point with band energies (5 atoms, 256 k-points, bands at 4 k-points): 6 s on 4 vCPUs (AMD EPYC).", "Our DFT code, r²SCAN DFPT permittivity and Born charges with their ground state (5 atoms, 5×5×5 k-mesh): 36 s on 4 vCPUs (AMD EPYC).", "Our DFT code, r²SCAN DFPT Γ-point phonons with their ground state (5 atoms, 5×5×5 k-mesh): 2.2 min on 4 vCPUs (AMD EPYC).", "pydefect, finite-size charge corrections, 9 runs: 2 s each on 4 vCPUs (AMD EPYC), summing to 18 s.", "Its runs, timed or not, include those on the perfect crystal, and the semilocal search for the defect's structures."]}}